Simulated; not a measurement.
{"formula": "Ba3Mg4Zn4", "space_group": "I-43m", "property": "plasma frequency and Fermi velocity", "method": {"name": "r²SCAN", "program": "The DFT code and BoltzTraP2 26.3.1", "known_error": "In our tests on 28 metals, its plasma frequencies missed the measured ones by 13% in the median and were mostly too high, most of all in the magnets Fe and FeSn, at 1.7 and 2.6 times the measured."}, "notes": ["BoltzTraP2 interpolated the bands from 110 irreducible k-points. The sums over the Fermi surface are at 300 K, without spin–orbit coupling. The plasma frequency is Drude's, unscreened. All electrons are taken to have one mean free path λ, which isn't calculated. Correlations that make electrons heavier are left out.", "These are the figures of the magnetic order that is given, and can change much with that order."], "structure": {"cell": {"a": 8.637}, "sites": [["Ba", "6b", 0, 0.5, 0.5], ["Mg", "8c", 0.1301, 0.1301, 0.1301], ["Zn", "8c", 0.3102, 0.3102, 0.3102]], "relaxed_in": "r²SCAN", "starting_structure": "a calculated one from the Alexandria database"}, "values": {"plasma_frequency_eV": 2.04, "rms_fermi_velocity_1e5_m_per_s": 2.33, "resistivity_times_mean_free_path_1e-16_ohm_m2": 30.2}, "ground_state": {"method": "r²SCAN", "program": "dft", "energy_above_hull_meV_per_atom": null, "magnetic_order": "antiferromagnetic", "kind_of_order_is_decided_in_this_method": false}, "notes_on_the_results": {"notes": ["On their own k-mesh, these sums have 0.86 states per eV and atom at the Fermi level.", "The remaining notes are on the crystal's structure and ground state.", "Another structure of this formula, one from Alexandria in space group Immm, lies 11 meV per atom below the crystal.", "The magnetic order is undecided, since the lowest states are too close to rank with confidence. Each spin is spread over several atoms or lies between them. The spin density's absolute value adds up to 1.81 μB per formula unit, and the moments within atomic spheres, without their signs, to 0.41. The state that counts as parallel spins has a net moment of 1.08 μB per formula unit. DFT often gives a metal weak moments that the real one lacks, so this one's may not be real."]}, "run_times": {"this_property": ["r²SCAN single point with band energies, 3 runs (22 atoms, 128 k-points, spin-polarised): from 2.4 min (bands at 14 k-points) to 6.5 min (bands at 28 k-points) on 4 vCPUs (Intel Xeon), summing to 15 min.", "r²SCAN single point with band energies, 4 runs (22 atoms, 128 k-points, spin-polarised): from 2.1 min (bands at 110 k-points) to 6.8 min (bands at 320 k-points) on 16 vCPUs (Intel Xeon), summing to 21 min.", "BoltzTraP2, band interpolation and Boltzmann transport, 4 runs (22 atoms, 24 bands): from 5 s (14 irreducible k-points) to 7 s (56 irreducible k-points) on 4 vCPUs (AMD EPYC), summing to 23 s.", "Together these used 6.6 vCPU-hours."]}}